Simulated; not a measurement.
{"formula": "Rb4AcU3Te8", "space_group": "R-3m", "property": "magnetic ground state among collinear orders", "method": {"name": "r²SCAN+rVV10", "program": "dft", "known_error": "On compounds of Ce, Yb and the actinides in our tests, it told rightly whether a magnet has a net moment or is an antiferromagnet in 29 of 41, and gave moments to 30 of 43 that have no magnetic order."}, "notes": ["The moments are spins alone, and a site's is that within a sphere whose radius is about 0.4 of its atom's shortest bond.", "A label such as Te1 counts that element's sites, in the structure's order.", "The values with spin–orbit coupling rest on a further run, with no atom moved and the spins started along c. All the others leave it out. A small change in an actinide's spin doesn't show that the coupling matters little.", "A partly filled 5f shell has several states in r²SCAN, and a calculation can end in one that is up to 0.1 eV per atom above the lowest, with another gap and another ranking of the magnetic orders.", "The moments on uranium are the spins alone, without the orbital moment, which opposes the spin and is usually as large or larger. The real moments on uranium, and their order, may be quite different, or they may vanish.", "The ground state's two gaps alone don't show whether spin–orbit coupling has inverted the bands.", "With spin–orbit coupling a gap in r²SCAN+rVV10 is usually too narrow, unless the bands are inverted, so it needn't be nearer the real one than the gap without."], "caution": "Some of these results are doubtful; see the notes after them.", "structure": {"cell": {"a": 9.373, "c": 25.325}, "sites": [["Rb", "3a", 0, 0, 0], ["Rb", "9e", 0.5, 0, 0], ["Ac", "3b", 0, 0, 0.5], ["U", "9d", 0.5, 0, 0.5], ["Te", "6c", 0, 0, 0.2353], ["Te", "18h", 0.1617, 0.8383, 0.0963]], "relaxed_in": "r²SCAN+rVV10", "starting_structure": "a calculated one from the Alexandria database"}, "values": {"magnetic_order": "ferromagnetic", "kind_of_order_is_decided_in_this_method": false, "net_moment_μB_per_formula_unit": 9.0, "magnetisation_T": 0.16, "site_moments_μB": {"U": 2.85, "Te1": -0.05, "Te2": -0.03}, "with_spin_orbit": {"sizes_of_spin_moments_μB": {"U": 2.72}, "net_spin_moment_μB_per_formula_unit": 8.67}, "without_it_on_the_same_k_points": {"sizes_of_spin_moments_μB": {"U": 2.85}, "net_spin_moment_μB_per_formula_unit": 9.0}, "list_of_orders": [{"order": "spins opposed in none of the U–U pairs at 4.69 Å and all at 8.86 Å", "energy_meV_per_magnetic_atom": -16.8}, {"order": "parallel spins", "energy_meV_per_magnetic_atom": 0}, {"order": "spins opposed in 2/3 of the U–U pairs at 4.69 Å and 2/3 at 8.86 Å", "energy_meV_per_magnetic_atom": 6.1}, {"order": "spins opposed in 2/3 of the U–U pairs at 4.69 Å and 1/3 at 8.86 Å", "energy_meV_per_magnetic_atom": 6.5}]}, "ground_state": {"method": "r²SCAN+rVV10", "program": "dft", "energy_above_hull_meV_per_atom": 5}, "notes_on_the_results": {"notes": ["By their coarse meshes of k-points, the list's energies can be several meV off.", "The magnetic order is undecided, since the lowest states are too close to rank with confidence. One of them has opposed spins and no net moment, and the values are for another.", "This is the lowest state found from five collinear starts. The list's distances and energies, per U, are from rougher runs with fewer k-points, on the structure relaxed from parallel spins. With the full k-points, and relaxed only where that promised a gain, the best other state lies 0.1 meV per U higher. The gap depends on the order: in r²SCAN+rVV10 and on the same k-points, another state, with opposed spins and no net moment, has a gap that is 0.10 eV wider. The list leaves out the state without moments, which lies at +2091.", "The rougher runs and the final ones disagree by far more than their k-points explain, so they probably reached different fillings of the orbitals. So the differences from parallel spins in the list aren't couplings of the spins, and the order is in doubt.", "In r²SCAN+rVV10, a gap as narrow as this crystal's is often half the real one, or less.", "A run with spin–orbit coupling can settle in several states, so it was started both afresh and from the saved density of a run without the coupling. The start from the density gives the values with the coupling, since it ended 12 meV per uranium atom below the fresh start, which had no gap, or one under 0.05 eV. These starts can't rule out a still lower state. Each run that read the density was on the DFT code, and its time includes a repeat of the run that saved it."]}}